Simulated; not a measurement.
{"formula": "BaSr2MnSe4", "space_group": "Cmcm", "property": "relaxed structure and formation energy", "method": {"name": "r²SCAN+rVV10", "program": "dft", "known_error": "On compounds with a large volume per atom in our tests, it missed measured formation enthalpies by 0.06 eV per atom and volumes by 1.7% on average. Its competing phases and elements may have used any of our builds. Put on one zero, their energies agreed within 0.13 meV per atom in nine of ten, but about one magnetic run in fifty ended in another state."}, "notes": ["A learned potential took the relaxation's first steps, and DFT finished it. No distortion of lower symmetry was looked for, except any that an order of spins or orbitals brings, so the crystal may be unstable against one.", "The hull is built from a list of measured and predicted phases of these elements, in the same method. Most of those were relaxed by a learned potential and then loosely by DFT, which in a few left the potential's cell as it was.", "In our tests the cohesive energies of 22 transition metals missed by 0.4 eV per atom on average, and a compound carries its elements' errors in proportion.", "A label such as Se1 counts that element's sites, in the structure's order.", "Our list of phases has no other structure of this formula, so none was compared.", "Its gap is called direct or indirect in the zone of the magnetic cell, which is twice as large as the crystal's primitive cell and folds its bands.", "Without a U, the gap in r²SCAN+rVV10 of a compound with moments on an open d shell can be several times too narrow.", "r²SCAN+rVV10 can choose the wrong magnetic order, or give one to a crystal that really has none."], "values": {"formation_energy_eV_per_atom": -1.999, "energy_above_hull_meV_per_atom": 39, "cohesive_energy_eV_per_atom": 4.55, "band_gap_eV": 2.01, "gap_is_direct": false, "least_direct_gap_eV": 2.06, "density_g_per_cm3": 4.73, "volume_Å3_per_atom": 29.96, "magnetic_order": "antiferromagnetic", "kind_of_order_is_decided_in_this_method": true, "net_moment_μB_per_formula_unit": 0.0, "dimensions_of_bonding": 3, "is_polar": false, "nearest_neighbours_Å": {"Mn–Se": 2.49, "Sr–Se": 3.01, "Ba–Se": 3.36}, "neighbours": {"Ba": "8 Se (6 at 3.36 and 2 at 4.12 Å) and 3 Mn (1 at 3.94 and 2 at 3.99 Å) [1 more Se at 4.73 Å]", "Sr": "6 Se at 3.01 to 3.16 Å [SrSe₆ octahedron, angles 83 to 94°]", "Mn": "4 Se (2 at 2.49 and 2 at 2.58 Å) [MnSe₄ tetrahedron, angles 99 to 115°]", "Se1": "4 Sr at 3.01 Å and 2 Ba at 4.12 Å", "Se2": "2 Mn at 2.58 Å (115° apart), 2 Sr at 3.15 Å and 2 Ba at 3.36 Å", "Se3": "1 Mn at 2.49 Å, 3 Sr (1 at 3.04 and 2 at 3.16 Å) and 2 Ba at 3.36 Å"}, "shortest_distances_of_other_pairs_Å": {"Sr–Mn": 3.72}, "lowest_mixture_of_other_formulas": [{"formula": "SrSe", "space_group": "Fm-3m", "share_of_atoms": 0.5, "formation_energy_eV_per_atom": -2.388, "structure_is_from": "the Materials Project"}, {"formula": "Ba2MnSe3", "space_group": "Pnma", "share_of_atoms": 0.375, "formation_energy_eV_per_atom": -1.942, "structure_is_from": "the Materials Project"}, {"formula": "MnSe", "space_group": "P6_3/mmc", "share_of_atoms": 0.125, "formation_energy_eV_per_atom": -0.93, "structure_is_from": "the Materials Project"}], "energy_above_that_mixture_meV_per_atom": 39}, "structure": {"cell": {"a": 4.357, "b": 14.578, "c": 15.095}, "sites": [["Ba", "4c", 0, 0.1129, 0.25], ["Sr", "8f", 0, 0.3686, 0.0522], ["Mn", "4c", 0, 0.8424, 0.25], ["Se", "4a", 0, 0, 0], ["Se", "4c", 0, 0.4371, 0.25], ["Se", "8f", 0, 0.2688, 0.6249]], "relaxed_in": "r²SCAN+rVV10", "before_relaxation": {"source": "a calculated one from the Alexandria database", "space_group": "Cmcm", "cell": {"a": 4.404, "b": 14.728, "c": 15.269}, "sites": [["Ba", "4c", 0, 0.1123, 0.25], ["Sr", "8f", 0, 0.3692, 0.0529], ["Mn", "4c", 0, 0.8405, 0.25], ["Se", "4a", 0, 0, 0], ["Se", "4c", 0, 0.436, 0.25], ["Se", "8f", 0, 0.2686, 0.6252]]}}, "notes_on_the_results": {"notes": ["Through its 8 Se, Ba shares faces with 2 Ba, edges with 10 Sr and 3 Mn, and corners with 2 Ba, 4 Sr and 2 Mn. Through its 6 Se, Sr shares edges with 5 Ba, 5 Sr and 2 Mn, and corners with 2 Ba, 3 Sr (Sr–Se–Sr 143 to 180°) and 1 Mn. Through its 4 Se, Mn shares edges with 3 Ba and 4 Sr, and corners with 2 Ba, 2 Sr and 2 Mn (Mn–Se–Mn 115°).", "The formation energy is relative to bcc Ba, fcc Sr (ferromagnetic in r²SCAN+rVV10, unlike the real metal; the moments lower that metal by about 8 meV per Sr atom), antiferromagnetic δ-Mn (lower in r²SCAN+rVV10 than its usual form) and trigonal Se."]}, "run_times": {"relaxation_and_ground_state": ["The learned potential PET-OMat, first guess at the structure, which DFT may not use (16 atoms): 7 s on 4 vCPUs (Intel Xeon).", "r²SCAN+rVV10 single point, 3 runs (16 atoms, 24 k-points, spin-polarised): from 32 s to 45 s (both of those: light settings) on 4 vCPUs (AMD EPYC), summing to 2.0 min.", "r²SCAN+rVV10 single point, 8 runs (spin-polarised): from 11 s (16 atoms, 48 k-points, light settings) to 59 s (32 atoms, 48 k-points) on 16 vCPUs (AMD EPYC), summing to 2.9 min.", "r²SCAN+rVV10 relaxation, 2 runs (spin-polarised): 18 s (16 atoms, 24 k-points, 4 steps) and 30 s (32 atoms, 12 k-points, 5 steps) on 16 vCPUs (AMD EPYC).", "r²SCAN+rVV10 single point with band energies, 2 runs (32 atoms, 48 k-points, spin-polarised): 73 s (bands at 30 k-points) and 1.8 min (bands at 49 k-points) on 16 vCPUs (AMD EPYC).", "Together these used 1.9 vCPU-hours."]}}